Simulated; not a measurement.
{"formula": "FeSb3(PO4)6", "space_group": "R3", "property": "piezoelectric response", "method": {"name": "r²SCAN+U (U = 2.5 eV on Fe), from the Berry phases and stresses of strained cells, the Born charges and the vibrations at Γ, at 0 K, with those charges from Berry phases, and with the electronic permittivity in HSE06, in its magnetic order", "program": "dft", "known_error": "In our tests of r²SCAN on three crystals like wurtzite, d₃₃ was 2 to 20% from the measured one, and a soft crystal's coefficients, or those whose electrons' and atoms' parts largely cancel, can be much further off; none of those tests was on a magnet."}, "notes": ["Perturbation theory here doesn't take r²SCAN with spin, so the electronic permittivity, on which k² and g rest in part, is HSE06's. In our tests HSE06's electronic permittivity was 5% below the measured one in MnO, and 7 to 25% below PBEsol+U's in four oxides.", "The coefficients are the independent ones of one domain, in Voigt's notation, with x along a and y in the plane of a and b. e is for a held strain, and d for a free crystal. Both change sign in the inverted crystal.", "The values leave out spin–orbit coupling.", "The remaining notes are on the crystal's structure and ground state.", "In our tests on oxides, the gap in r²SCAN with a U missed measured ones by 0.5 eV on average, and was about as often too wide as too narrow.", "r²SCAN+U can choose the wrong magnetic order, or give one to a crystal that really has none."], "caution": "Some of these results are doubtful; see the notes after them.", "values": {"largest_longitudinal_e_C_per_m2": 0.08, "largest_longitudinal_d_pC_per_N": 0.7, "largest_shear_d_pC_per_N": 1.1, "size_of_hydrostatic_d_pC_per_N": 0.5, "largest_longitudinal_g_mV_m_per_N": 11.6, "largest_thickness_coupling_k2_percent": 0.1, "largest_shear_thickness_coupling_k2_percent": 0.1, "largest_clamped_film_e31f_C_per_m2": 0.07, "largest_harvesting_figure_GPa": 0.08, "e_C_per_m2": {"e11": 0.01, "e14": 0.05, "e15": -0.05, "e22": -0.02, "e31": -0.02, "e33": -0.07}, "d_pC_per_N": {"d11": 0.2, "d14": 1.0, "d15": -0.9, "d22": -0.1, "d31": 0.1, "d33": -0.7}, "elastic_constants_GPa": {"C11": 134, "C12": 19.8, "C13": 53.0, "C33": 117, "C44": 54.3, "C14": -9.3, "C15": 3.2}}, "structure": {"cell": {"a": 8.322, "c": 22.278}, "sites": [["Fe", "3a", 0, 0, 0.0038], ["Sb", "3a", 0, 0, 0.2145], ["Sb", "3a", 0, 0, 0.5002], ["Sb", "3a", 0, 0, 0.7094], ["P", "9b", 0.0027, 0.2859, 0.1059], ["P", "9b", -0.002, 0.7128, 0.6087], ["O", "9b", 0.0808, 0.2189, 0.7601], ["O", "9b", 0.0805, 0.2206, 0.0576], ["O", "9b", -0.007, 0.8014, 0.5484], ["O", "9b", -0.0236, 0.8061, 0.2691], ["O", "9b", 0.1445, 0.46, 0.8337], ["O", "9b", 0.1991, 0.7534, 0.3251], ["O", "9b", 0.1898, 0.7521, 0.6222], ["O", "9b", 0.1297, 0.4972, 0.1153]], "relaxed_in": "r²SCAN+U (U = 2.5 eV on Fe)", "starting_structure": "a calculated one from the Materials Project"}, "ground_state": {"method": "r²SCAN+U", "program": "dft", "energy_above_hull_meV_per_atom": 0, "magnetic_order": "ferromagnetic", "kind_of_order_is_decided_in_this_method": false}, "notes_on_the_results": {"notes": ["Those differ slightly, which adds to the error of any difference between the runs, and can by itself fail a check.", "The longitudinal e is largest in size along (x, y, z) = (0.11, 0.64, 0.76), at −0.08 C/m². Of that, −0.02 comes from the electrons with the atoms held, and −0.06 from the atoms' shifts, to which the vibration at 247 cm⁻¹ (83% O and 11% P, by kinetic energy) gives −0.08.", "A plate's most nearly longitudinal thickness vibration has a coupling k² of up to 0.1%, with the plate's normal along c. Along it, the static permittivity with the cell held is 6.7, and the stiffness against stretching is 117 GPa. A shear thickness vibration's k² is up to 0.1%, with the normal along (x, y, z) = (0.82, 0.57, 0.10). Its motion is along (x, y, z) = (−0.11, 0.14, 0.98), with an e of 0.05 C/m² in size and a stiffness at zero field of 54.8 GPa. The static permittivity along that normal is 6.7.", "In a film that its substrate holds in the plane, the transverse coefficient e₃₁,f, which is the charge on its faces for a stretch in the plane, is up to 0.07 C/m² in size, with the film's normal along (x, y, z) = (0.30, 0.92, 0.24). With that normal, e₃₁,f is +0.07 C/m² for a stretch along (x, y, z) = (0.76, −0.08, −0.64), against −0.03 for one across that. Of the +0.07, 0.00 comes from the electrons with the atoms held, and +0.07 from the atoms' shifts, to which the vibration at 1163 cm⁻¹ (62% O and 38% P, by kinetic energy) gives +0.09. The harvesting figure e₃₁,f²/ε is up to 0.08 GPa, with the normal along (x, y, z) = (0.30, 0.92, 0.24), where the film's relative permittivity is 6.7.", "In size, the largest longitudinal d is 0.7 pC/N, along c. The largest voltage coefficient g of a plate with electrodes on its faces, which is d over the free crystal's permittivity, both along its normal, is 11.6 mV m/N, along c. The largest shear coefficient of any cut is 1.1 pC/N in size, with the field along (x, y, z) = (−0.30, 0.87, 0.38), and the shear in a plane that contains the field. The hydrostatic coefficient, which is the polarisation that an equal pressure on all sides gives, is 0.5 pC/N in size. For a field along the polar axis, in whichever sense gives the larger result, the least of the three principal strain coefficients is −0.1 pC/N. That is no further from zero than its error of 0.8 pC/N, so its sign isn't settled.", "No total e here reaches 0.1 C/m², and two programs' values can differ by 0.02 C/m², so e and the figures that follow from it are rough.", "For comparison, the crystal was relaxed again and calculated wholly in PBEsol, with a U of 3.5 eV on Fe. Its volume there is 0.8% larger. Its gap on the k-mesh is then 2.68 eV. That gives a largest longitudinal e of 0.08 C/m² and d of 0.7 pC/N. That relaxation, and any run in PBEsol with phonons or Berry phases, count in this record's times, but not in its values.", "The remaining notes are on the crystal's structure and ground state.", "The crystal's relaxation moved far from the starting structure.", "The magnetic order is undecided, since the lowest states are too close to rank with confidence. The spins lie 8.3 Å or more apart and hardly couple, so they would be paramagnetic at all but the lowest temperatures."]}, "run_times": {"this_property": ["r²SCAN+U finite-difference Γ-point phonons with their ground state (34 atoms, 25 k-points, spin-polarised): 29 min on 16 vCPUs (AMD EPYC).", "r²SCAN+U single point with Berry-phase polarisation, 33 runs (34 atoms, 3×3×3 k-mesh, spin-polarised): 59 s to 2.9 min each on 16 vCPUs (AMD EPYC), summing to 66 min.", "r²SCAN+U single point with Berry-phase polarisation, 36 runs (34 atoms, 3×3×3 k-mesh, spin-polarised): 3.6 to 16 min each on 4 vCPUs, summing to 4.3 h.", "HSE06 single point (34 atoms, 9 k-points, spin-polarised): 54 s on 16 vCPUs (AMD EPYC).", "HSE06 DFPT permittivity and Born charges with their ground state (34 atoms, 9 k-points, spin-polarised): 10 min on 32 vCPUs (AMD EPYC).", "r²SCAN+U single point with Berry-phase polarisation, 5 runs (34 atoms, 3×3×3 k-mesh, spin-polarised): 15 to 28 s each on 16 vCPUs (AMD EPYC), summing to 1.9 min.", "PBEsol+U single point, 2 runs (34 atoms, spin-polarised): 53 s (25 k-points) and 88 s (98 k-points) on 4 vCPUs (Intel Xeon).", "PBEsol+U relaxation (34 atoms, 25 k-points, spin-polarised, 8 steps): 40 s on 4 vCPUs (Intel Xeon 6975P-C).", "PBEsol+U single point with band energies (34 atoms, 98 k-points, bands at 45 k-points, spin-polarised): 98 s on 4 vCPUs (Intel Xeon 6975P-C).", "PBEsol+U single point with band energies (34 atoms, 98 k-points, bands at 35 k-points, spin-polarised): 28 s on 16 vCPUs (AMD EPYC).", "PBEsol+U DFPT Γ-point phonons, permittivity and Born charges with their ground state (34 atoms, 50 k-points, 72-point k-mesh for the field's response in a reduced basis, spin-polarised): 82 min on 16 vCPUs (AMD EPYC).", "PBEsol+U single point with Berry-phase polarisation (34 atoms, 3×3×3 k-mesh, spin-polarised): 19 s on 4 vCPUs (AMD EPYC).", "PBEsol+U single point with Berry-phase polarisation, 4 runs (34 atoms, 3×3×3 k-mesh, spin-polarised): 14 to 19 s each on 16 vCPUs (AMD EPYC), summing to 69 s.", "Together these used 71 vCPU-hours."]}}